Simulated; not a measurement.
{"formula": "SiS2", "space_group": "P-3m1", "property": "phonon spectrum", "method": {"name": "harmonic phonons by finite displacements in r²SCAN+rVV10", "program": "The DFT code for the forces and phonopy 4.13 for the dynamical matrices, with our own scripts for the force constants, their interpolation and the sums", "known_error": "In our tests of r²SCAN on insulators without moments, the highest optical frequency at Γ, without any longitudinal shift, was typically 1.3% from the measured one (91 crystals) and the entropy at 298 K 1.2% (62), with nine in ten within about 6 and 4%, but one soft polar mode was 30% too low. Those tests had phonopy's usual interpolation, and not this one, which hasn't been tested against measurement. It's least sure for the softest sound waves, which it can make too stiff or too soft, and so for the displacements, above all in layers, chains or molecules."}, "notes": ["The force constants are from frozen waves at 14 distinct wavevectors, on a superlattice that is at least 16 Å across. One further wave was calculated apart, and the interpolation doesn't use it.", "The LO–TO splitting is from Born charges and ε∞ found by perturbation theory with r²SCAN.", "The optical frequencies at Γ are without the shift of the longitudinal modes.", "The sums over the modes are given whether or not the crystal survives to each temperature, and leave out anharmonicity and thermal expansion.", "An instability between the calculated wavevectors could be missed, as could a weak one to a uniform strain.", "The Debye temperature is that of a Debye spectrum with the same mean frequency, and can lie far from the usual one, which rests on the sound waves.", "The remaining notes are on the crystal's structure and ground state.", "The gap in r²SCAN+rVV10 is typically 20 to 30% too narrow, by our tests."], "caution": "The crystal's structure or ground state is in some doubt; see the notes after the results.", "structure": {"cell": {"a": 3.281, "c": 5.894}, "sites": [["Si", "1a", 0, 0, 0], ["S", "2d", "1/3", "2/3", 0.2229]], "relaxed_in": "r²SCAN+rVV10", "starting_structure": "a calculated one from the Open Quantum Materials Database"}, "values": {"has_imaginary_modes": false, "highest_frequency_cm-1": 593, "optical_frequencies_at_gamma_cm-1": [239, 239, 354, 354, 384, 576], "highest_longitudinal_frequency_at_gamma_cm-1": 592, "frequencies_at_zone_boundary_cm-1": {"A": [34, 34, 62, 234, 234, 357, 357, 379, 593], "L": [191, 203, 224, 280, 308, 344, 372, 375, 519], "M": [194, 205, 215, 285, 308, 348, 370, 372, 523]}, "dispersion_cm-1": {"(ζ, 0, 0)": {"ζ = 0": [0, 0, 0, 239, 239, 354, 384, 490, 576], "ζ = 1/8*": [37, 76, 124, 242, 273, 348, 376, 485, 532], "ζ = 1/4*": [96, 137, 224, 242, 328, 343, 365, 422, 510], "ζ = 3/8*": [158, 180, 230, 279, 338, 346, 365, 367, 519], "ζ = 1/2": [194, 205, 215, 285, 308, 348, 370, 372, 523]}, "(ζ, ζ, 0)": {"ζ = 0": [0, 0, 0, 239, 239, 354, 384, 490, 576], "ζ = 1/6": [112, 177, 234, 277, 295, 356, 361, 430, 477], "ζ = 1/4*": [173, 252, 271, 275, 309, 350, 355, 399, 447], "ζ = 1/3": [194, 267, 267, 319, 331, 331, 336, 409, 409], "ζ = 1/2": [194, 205, 215, 285, 308, 348, 370, 372, 523]}, "(0, 0, ζ)": {"ζ = 0": [0, 0, 0, 239, 239, 354, 354, 384, 592], "ζ = 1/8*": [11, 11, 24, 239, 239, 354, 354, 384, 591], "ζ = 1/4*": [23, 23, 43, 237, 237, 355, 355, 382, 590], "ζ = 3/8*": [31, 31, 57, 235, 235, 356, 356, 380, 592], "ζ = 1/2": [34, 34, 62, 234, 234, 357, 357, 379, 593]}}, "density_of_states": {"bin_width_cm-1": 40, "percent_of_modes": [0, 2, 3, 5, 8, 7, 17, 10, 16, 14, 4, 5, 6, 1, 0]}, "mean_frequency_cm-1": 304, "mean_frequency_by_element_cm-1": {"Si": 338, "S": 287}, "debye_temperature_of_the_mean_frequency_K": 583, "widest_gap_cm-1": 0, "zero_point_energy_meV_per_atom": 56.5, "vibrational_free_energy_meV_per_atom": {"50 K": 56, "100 K": 55, "200 K": 47, "298 K": 30, "600 K": -59, "1000 K": -234}, "vibrational_entropy_J_per_K_mol_atoms": {"50 K": 0.8, "100 K": 3.8, "200 K": 12.3, "298 K": 19.9, "600 K": 35.6, "1000 K": 48.0}, "isochoric_heat_capacity_J_per_K_mol_atoms": {"50 K": 1.9, "100 K": 7.7, "200 K": 16.8, "298 K": 20.6, "600 K": 23.7, "1000 K": 24.5}, "isochoric_specific_heat_at_298_K_J_per_g_K": 0.671, "mean_on_site_force_constant_N_per_m": {"Si": 216, "S": 173}, "rms_displacement_along_one_axis_at_298_K_Å": {"Si": 0.085, "S": 0.085}, "rms_displacement_along_one_axis_at_0_K_Å": {"Si": 0.048, "S": 0.047}, "rms_displacement_by_axis_at_298_K_Å": {"Si": {"c": 0.109, "perpendicular to c": 0.07}, "S": {"c": 0.1, "perpendicular to c": 0.076}}}, "measured": ["Measured on SiS2 (Ibam): heat capacity 77 J/(mol K).", "Measured on SiS2 (Ibam): heat capacity 77.5 J/(mol K), or 25.8 J/(K·mol of atoms) (298 K).", "Measured on SiS2 (bulk chain structure of edge-sharing tetrahedra, Ibam): highest zone-centre phonon 630 cm⁻¹ (Raman).", "Measured on SiS2 (Ibam): standard entropy 80.3 J/(mol K) (298 K)."], "ground_state": {"method": "r²SCAN+rVV10", "program": "dft", "energy_above_hull_meV_per_atom": 98, "magnetic_order": "none"}, "notes_on_the_results": {"notes": ["For the interpolation, each force constant, apart from the dipoles' part, which is summed by Ewald's method, is shared among its pair's periodic images, with weights that fall as the seventh power of their distance, and the shares are then adjusted to meet Born and Huang's conditions of rotational invariance and zero stress. That leaves the modes at the superlattice's own wavevectors as they were calculated.", "Calculated apart, the lowest mode is 17 cm⁻¹ at q = (0, 0, 1/6), where the interpolation gives 15. Wavevectors q are in the reciprocal axes of the conventional cell.", "The zone's boundary is listed only where a wave doubles the cell. The softest mode there has 68% of its kinetic energy on S and 32% on Si, and moves the atoms mostly perpendicular to c.", "The spectrum has no gap wider than 6 cm⁻¹.", "The dispersion's lines are in the reciprocal axes of the conventional cell, and run from Γ up to the wave that doubles the primitive cell. A point with * is interpolated, which is least sure for the lowest branches, and can make a real mode imaginary, or an imaginary one real. At ζ = 0 the longitudinal modes have their shift for that direction.", "The remaining notes are on the crystal's structure and ground state.", "The crystal lies 98 meV per atom above another structure of this formula, one from the Materials Project in space group P2_1/c.", "Another structure of this formula, a measured one (COD 1010272) in space group Ibam, whose strongest bonds, judged by their lengths, form chains, lies 91 meV per atom below the crystal."]}, "run_times": {"this_property": ["r²SCAN+rVV10 single point, 16 runs: from 7 s (3 atoms, 576 k-points) to 18 s (6 atoms, 288 k-points) on 4 vCPUs (AMD EPYC), summing to 3.7 min.", "r²SCAN+rVV10 single point, 36 runs: from 7 s (9 atoms, 192 k-points) to 22 s (18 atoms, 96 k-points) on 16 vCPUs (AMD EPYC), summing to 7.7 min.", "r²SCAN DFPT permittivity and Born charges with their ground state (3 atoms, 320 k-points, further k-points of its own for the field's response): 7 s on 4 vCPUs (Intel Xeon 6975P-C).", "phonopy, phonon spectrum and thermal properties from given force constants (3 atoms): 4 s on 4 vCPUs (Intel Xeon).", "phonopy, phonon spectrum and thermal properties from given force constants (3 atoms): 6 s on 1 vCPU (Intel Xeon).", "phonopy, phonon density of states from given force constants (3 atoms): 3 s on 1 vCPU (Intel Xeon).", "phonopy, phonon dispersion from given force constants (3 atoms): 1 s on 1 vCPU (Intel Xeon).", "Together these used 2.3 vCPU-hours."]}}